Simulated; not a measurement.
{"formula": "NaLaCd2O4", "space_group": "I4/mmm", "property": "orbital make-up of the electronic states", "method": {"name": "r²SCAN, with Löwdin's projections of the states", "program": "our DFT code", "known_error": "In our tests on 61 crystals, our DFT code and VASP agreed within 0.05 eV on a centre and 1 point on a share nine times in ten, but another choice of orbitals often changes a share by 10 to 60% of itself, and typically moves a centre by 0.1 eV, or by 0.3 for an early metal's d and 0.7 for a metal's p."}, "notes": ["Our DFT code projects the states on free atoms' orbitals, made orthogonal by Löwdin's method, and our own script averages over energy, so counts and shares are approximate.", "A shell's centre is the mean energy of the middle 80% of its filled states, over all its element's atoms, and its marks are the means around their 10% and 90% points. Its count includes its share of the bonds, so a formally empty shell has one too.", "What a shell has below the lowest energy that is counted, as in the 2s bands of N, O and F, is left out, so its count can be short.", "In our tests against measurement (in arXiv:1505.05245 and arXiv:2007.11150), r²SCAN put the d states of Zn and Cd 1.6 to 3.2 eV too high.", "Energies are from the valence-band top, and states are counted down to −12 eV, or −17 for Cd 4d. A shell may have gaps between its marks, so its centre is a mean and needn't be a level. Weight in a distant band can pull a mark far out, and the centre too.", "The shares of the highest filled and the lowest empty state are means over any states that are degenerate with them. Those within 0.3 eV can differ, since a flatter band nearby can outweigh that state.", "The d shell of La is wide enough to take in part of the neighbours' states, so its weight in the filled states can be too high.", "The f shell of La is empty in the free atom, so its count is mixed in from other states, and its weight in the filled states depends much on the projection.", "The remaining notes are on the crystal's structure and ground state.", "The gap of an oxide of Zn, Cd, In or tetravalent Sn in r²SCAN is often half the real one."], "caution": "Some of these results are doubtful; see the notes after them.", "values": {"filled_shells": {"La 5d": {"electrons_per_atom": 1.3, "centre_eV": -2.47, "lower_mark_eV": -4.7, "upper_mark_eV": -1.2}, "La 4f": {"electrons_per_atom": 0.3, "centre_eV": -1.09, "lower_mark_eV": -2.9, "upper_mark_eV": -0.2}, "Cd 4d": {"electrons_per_atom": 9.9, "centre_eV": -6.98, "lower_mark_eV": -7.3, "upper_mark_eV": -6.2}, "O 2p": {"electrons_per_atom": 5.1, "centre_eV": -1.55, "lower_mark_eV": -3.7, "upper_mark_eV": -0.4}}, "shares_within_0.3_eV_of_the_valence_band_top_percent": {"O 2p": 87, "Cd 4d": 5, "La 4f": 3, "the rest": 5}, "shares_within_0.3_eV_of_the_conduction_band_bottom_percent": {"O 2p": 7, "La 5d": 1, "the rest": 92}, "shares_of_the_highest_filled_state_percent": {"O 2p": 89, "Cd 4d": 9, "the rest": 2}, "shares_of_the_lowest_empty_state_percent": {"La 5d": 1, "the rest": 99}}, "structure": {"cell": {"a": 4.807, "c": 9.693}, "sites": [["Na", "2a", 0, 0, 0], ["La", "2b", 0, 0, 0.5], ["Cd", "4d", 0, 0.5, 0.25], ["O", "4c", 0, 0.5, 0], ["O", "4e", 0, 0, 0.2489]], "relaxed_in": "r²SCAN", "starting_structure": "a calculated one from the Alexandria database"}, "ground_state": {"method": "r²SCAN", "program": "our DFT code", "energy_above_hull_meV_per_atom": 34, "magnetic_order": "none"}, "notes_on_the_results": {"notes": ["The rest of the states lies in shells that aren't named, such as most elements' outer s, or in no orbital, as between the atoms. At the conduction-band bottom it is so large that the named shells are a poor description. Most metals' empty p shells aren't projected on, so their neighbours' counts and shares take in part of that weight."]}, "run_times": {"this_property": ["Our DFT code, r²SCAN single point with density of states (8 atoms, 7×7×7 k-mesh, 13×13×13 k-mesh for the density of states): 10 s on 16 vCPUs (Intel Xeon)."]}}